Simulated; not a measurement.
{"step": "NH* + O* → OH* + N*", "face": "PtSi(011)", "about": "Part of a network of reactions for the thermal atomic layer deposition of PtSi on itself. The slab was cut from the crystal at rev-vdW-DF2's lattice (a = 5.657, b = 3.626, c = 5.967 Å), and is 8.2 Å thick, with its lowest 50% of atoms held and Si outermost. In rev-vdW-DF2 it had the lowest surface energy of 37 endings of 9 low-index faces that aren't polar, each in its smallest cell, at chemical potentials midway between those of the film's equilibria with its two neighbouring solids. In rev-vdW-DF2's tests of this slab with Cl, CO and an adatom, a finer k-mesh than the energies' moved an energy of adsorption by up to 0.02 eV (1.4%), and more held layers by 0.11 eV (9.7%), where the percentages are of those energies' mean size.", "method": "Plane-wave PAW DFT in our DFT code. rev-vdW-DF2 made the structures and vibrations, from starts that learned potentials proposed, and r²SCAN+rVV10, optB88-vdW and RPBE are single points on those structures. optB88-vdW is close kin to rev-vdW-DF2, so their agreement shows little, and RPBE has no dispersion, so it binds large fragments too weakly. A star marks what is adsorbed. Each fragment is alone in its cell on a clean face, where a film that grows is crowded and rough. Energies are electronic, with no zero-point energy unless they say so. The slab is Pt48Si48, with its lowest 48 atoms held, in a cell of 1.58 nm² by 22.5 Å, with a dipole correction. Its k-mesh is 2×2 shifted for structures and 2×2 shifted for energies, which are extrapolated from a Gaussian smearing of 0.2 eV. Each energy had a search for lower electronic states. rev-vdW-DF2's also tested for a magnet, and the other methods have spin only where it found one. Wavenumbers are with the slab held still, so by the reduced mass the stretch of a bond to one of its atoms is too low, by up to about half where that atom is much the lighter. Reactants and products are each at their lowest found, and apart, from runs that aren't among those timed here. Atoms count as bonded within 1.22 times the sum of their covalent radii plus 0.1 Å, and hollows of different stacking aren't told apart.", "search": "The learned potential PET-MAD began 18 scans and 40 guesses with the bonds half made, and refined the lowest, which it also tried at 24 other places. Another learned potential climbed from 32 copies of the lowest tops. DFT tried 2 of the lowest paths, and a lower one may exist. Moves between sites and conformers are taken to be faster than the step. One calculator jumped between all these structures, which is the likely cause of any warning on its trajectory's energy.", "known_errors": ["Against 15 barriers of small molecules on Ru, Rh, Ir and NiAl, derived from measurements (three are those of functionals that match molecular beams, one of them RPBE), the mean absolute error was 0.41 eV (46% of the mean size) in rev-vdW-DF2, 0.50 (55%) in r²SCAN+rVV10, 0.35 (39%) in optB88-vdW and 0.16 (18%) in RPBE. On average rev-vdW-DF2 put the 7 from the gas 0.56 eV (77%) too low, the 5 splittings on the surface 0.29 eV (31%) too low and the 3 recombinations 0.28 eV (22%) too high. In rev-vdW-DF2, 29 differences between them of over 0.2 eV (0.87 on average) were 58% off, and 86% had the right sign. So rev-vdW-DF2 missed our pass mark (0.2 eV and 25%, with differences under 50% off and 85% right in sign). RPBE met it. Trends between faces are barely tested. No measured case had a halogen, a precursor or a large ligand, or was on Mo or a silicide.", "A random 162 steps were searched again on PET-MAD alone, about three times as hard and from another seed. In rev-vdW-DF2 its top was over 0.1 eV lower (about 14% of a typical barrier) in 24, and that much higher in 11. Only 10 of the lower ones were converged saddles that lead to the products, and those were at most 0.5 eV lower.", "As a test of the program alone, VASP made r²SCAN+rVV10 single points on the same structures for 1099 steps of smaller fragments without spin. Its barriers differed from our DFT code's by a mean 0.004 eV (0.6% of their mean size), and by at most 0.03."], "outcome": "The top is a saddle that was converged on DFT's forces, with a negative curvature along its mode. DFT relaxations from its two sides gave the structures before and after it. Those could stop at 0.05 eV/Å, so either may be a shelf and no true minimum.", "top_above_the_reactants_eV": {"rev-vdW-DF2": 1.14, "r²SCAN+rVV10": 1.26, "optB88-vdW": 1.31, "RPBE": 1.16, "range": "0.17 eV, 14% of their mean size (0.17 eV without RPBE)"}, "reaction_energy_eV": {"rev-vdW-DF2": 0.24, "r²SCAN+rVV10": 0.21, "optB88-vdW": 0.3, "RPBE": 0.12, "range": "0.18 eV, 83% of their mean size (0.09 eV without RPBE)", "signs": "agree"}, "rates": {"about": "By transition-state theory, at kT/h over the highest in free energy of the top and the two sides, with no tunnelling, diffusion or count of equivalent paths. Where two fragments meet, a constant is per site, and is to be multiplied by both coverages. The adsorbate's atoms vibrate harmonically on a rigid slab, with imaginary modes and those under 50 cm⁻¹ raised to that, which understates the entropy of what is loosely bound.", "°C": [200, 300, 400], "forward": {"rev-vdW-DF2_zero_point_change_to_the_top_eV": -0.13, "rev-vdW-DF2_prefactor_over_the_top_at_300_°C_per_s": "9.2e+12", "log10_rate_constant_per_s": {"rev-vdW-DF2": [2.1, 4.0, 5.4], "r²SCAN+rVV10": [0.9, 3.1, 4.6], "optB88-vdW": [0.4, 2.6, 4.2], "RPBE": [2.0, 3.9, 5.3], "range": [1.7, 1.4, 1.2], "range_without_RPBE": [1.7, 1.4, 1.2]}}, "backward": {"rev-vdW-DF2_zero_point_change_to_the_top_eV": -0.11, "rev-vdW-DF2_prefactor_over_the_top_at_300_°C_per_s": "1.5e+12", "log10_rate_constant_per_s": {"rev-vdW-DF2": [3.7, 5.2, 6.2], "r²SCAN+rVV10": [2.2, 3.9, 5.1], "optB88-vdW": [2.6, 4.3, 5.4], "RPBE": [2.3, 4.0, 5.2], "range": [1.5, 1.3, 1.1], "range_without_RPBE": [1.5, 1.3, 1.1]}}}, "in_rev-vdW-DF2": {"apart": {"NH*": "N to 2 Si", "O*": "O to 2 Si", "N*": "N to 2 Si", "OH*": "O to 1 Si"}, "along_the_path": {"before": {"eV_against_the_top_on_the_structures_mesh": -0.51, "parting_N1–H2_Å": 1.04, "forming_H2–O3_Å": 2.22, "bonded": "N to 1 Pt and 1 Si; O to 1 Si"}, "top": {"eV_against_the_top_on_the_structures_mesh": 0.0, "parting_N1–H2_Å": 1.39, "forming_H2–O3_Å": 1.18, "bonded": "N to 1 Pt and 1 Si; O to 1 Si"}, "after": {"eV_against_the_top_on_the_structures_mesh": -0.1, "parting_N1–H2_Å": 2.0, "forming_H2–O3_Å": 1.0, "bonded": "N to 1 Pt and 1 Si; O to 1 Si"}}, "at_the_top": {"bonds_to_the_slab_Å": {"N1–Si(s)": [1.68], "N1–Pt(s)": [2.25], "O3–Si(s)": [1.6]}, "own_bonds_Å": {"H2–O3": 1.18}, "bader_charge_e": -2.25, "bader_charges_e": {"N1": -1.42, "H2": 0.55, "O3": -1.38}, "work_function_eV": {"clean": 5.07, "with_it": 5.43}, "d_band_centre_of_the_bonded_atoms_when_clean_eV": -3.27, "largest_move_of_a_slab_atom_Å": 0.15, "wavenumbers_cm-1": "1098i 146 192 297 526 770 794 1091 1475", "structure_Å": "N1 0.00 0.00 0.93; H2 -0.18 1.28 1.46; O3 -0.27 2.45 1.50; Pt(s) 0.76 0.63 -1.09; Si(s) -1.24 -0.60 -0.02; Si(s) 0.01 2.77 -0.04"}}, "notes_on_the_results": {"doubts": ["NH* moves an atom of the slab by 1.4 Å, so it doesn't simply lie on the face as that was cut.", "O* moves an atom of the slab by 1.6 Å, so it doesn't simply lie on the face as that was cut.", "N* moves an atom of the slab by 1.58 Å, so it doesn't simply lie on the face as that was cut."]}, "run_times": ["a search for a fragment's poses with the learned potential PET-MAD (98 atoms): 231 s on 16 vCPUs (Intel Xeon).", "a search for a step's saddles with the learned potential PET-MAD (99 atoms): 506 s on 16 vCPUs (AMD EPYC).", "rev-vdW-DF2 search for a saddle and its ends in our DFT code, with the learned potential PET-MAD choosing the steps (99 atoms): 1,131 s on 16 vCPUs (Intel Xeon).", "rev-vdW-DF2 relaxation of a slab in our DFT code (96 atoms): 43 s on 16 vCPUs (AMD EPYC).", "rev-vdW-DF2 single point on a slab in our DFT code, with a search for lower electronic states, 3 runs (96 to 99 atoms): 43 to 395 s each on 16 vCPUs (AMD EPYC).", "r²SCAN+rVV10 single point on a slab in our DFT code, with a search for lower electronic states, 2 runs (96 to 99 atoms): 152 to 204 s each on 16 vCPUs (AMD EPYC).", "optB88-vdW single point on a slab in our DFT code, with a search for lower electronic states, 2 runs (96 to 99 atoms): 54 to 157 s each on 16 vCPUs (AMD EPYC, Intel Xeon).", "RPBE single point on a slab in our DFT code, with a search for lower electronic states, 2 runs (96 to 99 atoms): 36 to 83 s each on 16 vCPUs (AMD EPYC, Intel Xeon).", "searches for saddles and their ends with a learned potential, and not DFT (99 atoms): 18 s on one shared H100.", "rev-vdW-DF2 force constants of an adsorbate by finite differences in our DFT code (99 atoms): 389 s on 16 vCPUs (AMD EPYC)."]}